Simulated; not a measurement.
{"formula": "Ti3Sn2V(PO4)6", "space_group": "R3", "property": "Bader charges", "method": {"name": "r²SCAN+U (U = 1.4 eV on Ti and 1 eV on V), with Bader's analysis of the density", "program": "our DFT code", "known_error": "In our tests on over 100 crystals, our DFT code's and VASP's mean charges of an element differed by 0.01 e in the median, and by about 0.3 e at most, in perchlorates, where our DFT code's match a calculation with all the electrons."}, "notes": ["Sites are numbered by element in the order of the structure's list, and are given only where an element's atoms differ by 0.05 e or more.", "A Bader charge is not an oxidation state: in a salt it's usually smaller, and in an alloy it also counts how the atoms share the space.", "Our own script averages the atoms' charges, and gives any maximum of the density on a bond between two like atoms of a non-metal or metalloid to those atoms.", "The values leave out spin–orbit coupling.", "The remaining notes are on the crystal's structure and ground state.", "In our tests on oxides, the gap in r²SCAN with a U missed measured ones by 0.5 eV on average, and was about as often too wide as too narrow.", "r²SCAN+U can choose the wrong magnetic order, or give one to a crystal that really has none."], "caution": "The crystal's structure or ground state is in some doubt; see the notes after the results.", "structure": {"cell": {"a": 8.417, "c": 23.349}, "sites": [["Ti", "3a", 0, 0, 0], ["Ti", "3a", 0, 0, 0.2072], ["Ti", "3a", 0, 0, 0.5067], ["Sn", "3a", 0, 0, 0.3719], ["Sn", "3a", 0, 0, 0.8292], ["V", "3a", 0, 0, 0.6951], ["P", "9b", -0.0008, 0.7163, 0.1024], ["P", "9b", 0.0455, 0.3781, 0.2693], ["O", "9b", -0.0067, 0.1797, 0.2554], ["O", "9b", 0.0472, 0.8386, 0.0502], ["O", "9b", 0.0592, 0.8559, 0.7602], ["O", "9b", 0.0452, 0.2197, 0.5478], ["O", "9b", 0.1487, 0.6784, 0.8246], ["O", "9b", 0.1864, 0.4444, 0.3178], ["O", "9b", 0.1748, 0.4617, 0.6212], ["O", "9b", 0.1504, 0.6629, 0.1082]], "relaxed_in": "r²SCAN+U (U = 1.4 eV on Ti and 1 eV on V)", "starting_structure": "a calculated one from the Materials Project"}, "values": {"mean_charges_e": {"Ti": 2.41, "Sn": 1.55, "V": 2.04, "P": 3.9, "O": -1.49}, "charges_of_unlike_sites_e": {"Ti1": 2.53, "Ti2": 2.53, "Ti3": 2.18, "O1": -1.46, "O2": -1.5, "O3": -1.51, "O4": -1.5, "O5": -1.5, "O6": -1.49, "O7": -1.45, "O8": -1.52}, "mean_basin_volumes_Å3": {"Ti": 7.2, "Sn": 24.6, "V": 8.4, "P": 2.8, "O": 15.8}}, "ground_state": {"method": "r²SCAN+U", "program": "our DFT code", "energy_above_hull_meV_per_atom": 6, "magnetic_order": "ferromagnetic", "kind_of_order_is_decided_in_this_method": false}, "notes_on_the_results": {"notes": ["The remaining notes are on the crystal's structure and ground state.", "The magnetic order is undecided, since the lowest states are too close to rank with confidence.", "The magnetic order is in doubt, since the runs that ranked the orders may have filled the orbitals differently."]}, "run_times": {"this_property": ["Our DFT code, r²SCAN+U single point with Bader charges (36 atoms, 98 k-points, spin-polarised): 79 s on 16 vCPUs (AMD EPYC)."]}}